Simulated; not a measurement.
{"conductor": "CoSi2 (fluorite)", "grain_boundary": "asymmetric 61.9° boundary (1 -5 5)/(-7 -1 1) (Σ17)", "guest": "C", "series": ["One C atom in each repeat of the asymmetric 61.9° boundary (1 -5 5)/(-7 -1 1) (Σ17) of CoSi2 (fluorite)"], "method_of_the_energies": "Plane-wave PAW DFT in our DFT code, at 0 K, without vibrations or spin–orbit coupling. The periodic cell has 236 atoms, and two boundaries about 15 Å apart, which an inversion makes alike. r²SCAN relaxed its atoms (to 0.015 eV/Å, on a coarser mesh, and without the program's test for saddles) and its third vector. The energies are single points on a mesh of 20 k-points in the whole zone, in a single layer along the normal, with a Gaussian smearing of 0.15 eV extrapolated to none, and with the search for lower electronic states on. Those in PBEsol and RPBE are on r²SCAN's structures, scaled evenly to each method's own bulk volume. The plane waves fade out smoothly around 540 eV in r²SCAN, 510 eV in PBEsol and 510 eV in RPBE. The segregation energy is the cost of moving the guest to the boundary from the perfect crystal, so a negative one favours the boundary. In the perfect crystal the guest is taken as an added atom, and has the lowest of 8 forms that r²SCAN relaxed, in holes that a learned potential proposed, or from starts based on forms that our separate searches had found in other cells. That cell is fixed, and has 144 sites and 80 k-points. Any of the host's formula units that are gained or lost count at the bulk's energy. The clean boundary has the same cutoffs and k-points.", "method_of_the_resistance": "Landauer transmission at zero bias between two semi-infinite perfect crystals, from plane-wave PAW DFT in our DFT code, in r²SCAN, PBEsol and LAK (the meta-GGA of Lebeda, Aschebrock and Kümmel), all on one structure. The junction's potential comes from a slab of 358 atoms, with about 15 Å or more of each crystal, k-points that span 38 Å or more, a Gaussian smearing of 0.1 eV and no search for lower electronic states. Each crystal's potential comes from a bulk run of its own. The plane waves fade out smoothly around 540 eV in r²SCAN, 510 eV in PBEsol and 570 eV in LAK. The conductance per area, G, is averaged over the electrons' energies at 300 K, with the atoms at rest, and is summed over 58 inequivalent k-points in r²SCAN, on a fixed mesh of 14×8. With G₁ and G₂ the perfect crystals' ballistic conductances, the specific resistance is 1/G − (1/G₁ + 1/G₂)/2, a formula that takes the arriving electrons' directions to be randomised. 1 fΩ m² is 10⁻¹⁵ Ω m². The junction is one boundary of the periodic cell, cut midway to the next on each side, and not relaxed again. The program's second, refined self-consistent run was left out.", "structure_found_by": "The clean boundary is the lowest that r²SCAN relaxed after a search on learned potentials. The learned potential PET-MAD relaxed one C atom in each of 222 of the boundary's holes, which gave 107 unlike sites that lie within 4 Å of its plane and beside a disturbed atom. This series takes that potential's three lowest, and others spread evenly over its ranks. This one was number 35 from the lowest, and r²SCAN relaxed it, with no annealing. The guests repeat with the cell.", "tests": "For three lone O and C atoms at such boundaries in Ru and Cu, finer meshes at the boundary changed the segregation energy by at most 0.025 eV (2.5%). A finer sum over k-points, with 15 Å of each crystal in place of 11, changed the added resistance by at most 3% of itself. Thicker grains weren't tested with a guest. Without one, grains about 1.7 times as thick changed the resistance by 7% in MoSi2, by 4% in Cu and by under 2% in seven other conductors. On 15 ordered grain boundaries in 11 conductors, 25 Å of each crystal in the slab changed the resistance by at most 0.5%. As a second code, SIESTA with TBtrans repeated 21 of our smaller general boundaries and faults in PBEsol, on the same structures and by the same formula. Of those, 9 had guests, and all were drawn at random. Our DFT code's whole resistance differed from SIESTA's by a median 0.9%, and by at most 19%.", "lab_check": "We found no usable measurement of what a known amount of an impurity adds to a boundary's resistance. On elemental metals' clean boundaries this method missed its lab check, as in earlier studies, since real polycrystals resisted up to several times as much. These energies haven't been compared with measurements.", "geometry": {"chosen": "At random, from the boundaries with unlike planes on the two sides that fit a small periodic cell, are turned by over 15° and lie over 10° from a symmetric one, leaving out those near Σ3 to Σ11. It stands for a general boundary, but isn't a draw from a real film's.", "lower grain": {"plane": "(1 -5 5)", "along_x": "[0 -1 -1]"}, "upper grain": {"plane": "(-7 -1 1)", "along_x": "[0 -1 -1]"}, "disorientation_deg": 61.9, "that_smallest_equivalent_rotation's_axis_from_the_boundary's_normal_deg": 37, "sigma": 17, "largest_strain_of_either_grain_in_the_plane_percent": 0.0, "r²SCAN_lattice_constants_A": [5.316, 5.316, 5.316]}, "doubts": ["Some of these results are doubtful; see the notes after them."], "guests_per_nm2": 0.99, "segregation_energy_eV": {"r²SCAN": 0.0, "PBEsol": 0.09, "RPBE": -0.12}, "resistance": {"r²SCAN": {"specific_resistance_fOhm_m2": 3.28, "conductance_per_fOhm_m2": 0.2206, "perfect_crystal's_ballistic_conductance_per_fOhm_m2": {"lower grain": 0.8, "upper grain": 0.792}, "percent_of_channels_reflected": {"lower grain": 72.4, "upper grain": 72.1}, "percent_that_must_reflect_for_want_of_a_channel_at_the_same_wavevector_of_this_cell": {"lower grain": 6.0, "upper grain": 5.0}, "change_in_the_resistance_on_every_other_k_point_percent": 0.1}, "PBEsol": {"specific_resistance_fOhm_m2": 3.07, "conductance_per_fOhm_m2": 0.2316, "perfect_crystal's_ballistic_conductance_per_fOhm_m2": {"lower grain": 0.806, "upper grain": 0.801}, "percent_of_channels_reflected": {"lower grain": 71.3, "upper grain": 71.1}, "percent_that_must_reflect_for_want_of_a_channel_at_the_same_wavevector_of_this_cell": {"lower grain": 6.0, "upper grain": 5.0}, "change_in_the_resistance_on_every_other_k_point_percent": 0.6}, "LAK": {"specific_resistance_fOhm_m2": 3.51, "conductance_per_fOhm_m2": 0.2093, "perfect_crystal's_ballistic_conductance_per_fOhm_m2": {"lower grain": 0.796, "upper grain": 0.784}, "percent_of_channels_reflected": {"lower grain": 73.7, "upper grain": 73.3}, "percent_that_must_reflect_for_want_of_a_channel_at_the_same_wavevector_of_this_cell": {"lower grain": 6.0, "upper grain": 5.0}, "change_in_the_resistance_on_every_other_k_point_percent": -0.3}}, "its_range_across_methods_as_percent_of_their_mean": 13.3, "resistivity_that_one_such_boundary_across_a_line_every_10_nm_would_add_uOhm_cm": {"r²SCAN": 32.8, "PBEsol": 30.7, "LAK": 35.1}, "the_clean_boundary": {"r²SCAN_energy_J_m2": 1.13, "specific_resistance_fOhm_m2": {"r²SCAN": 2.97, "PBEsol": 2.86, "LAK": 3.09}}, "added_resistance": {"fOhm_m2": {"r²SCAN": 0.31, "PBEsol": 0.21, "LAK": 0.42}, "as_percent_of_the_clean": {"r²SCAN": 10.4, "PBEsol": 7.5, "LAK": 13.7}, "agreement": "Every method has the resistance rise.", "fOhm_m2_on_every_other_k_point": {"r²SCAN": 0.26, "PBEsol": 0.18, "LAK": 0.38}}, "the_boundary": {"about": "In r²SCAN, against the perfect crystal with as many atoms. An atom is disturbed if its dozen or so nearest neighbours lie, as a root mean square, over 0.23 Å from their places on either side, where one of the wrong element counts as missing. Those counts, the distances and the holes are of the host's atoms alone. A guest's neighbours reach to 1.25 times its shortest bond to another element, allowing for the atoms' sizes.", "guests": [{"height_over_the_boundary's_plane_A": 1.2, "neighbours_A": [["Si", 1.84], ["Si", 1.88], ["Si", 2.06], ["Si", 2.11], ["Co", 2.21], ["Co", 2.38]], "Voronoi_volume_A3": 10.0, "Bader_charge_e": -2.36}], "the_guest_in_the_bulk": {"sort": "an added atom, 0.3 Å from a site of Co, which leaves 1 Co over 1 Å from any site", "neighbours_A": [["Si", 2.09], ["Si", 2.11], ["Si", 2.11], ["Si", 2.11], ["Si", 2.24], ["Si", 2.59], ["Si", 2.59]], "Voronoi_volume_A3": 10.4, "Bader_charge_e": -2.29}, "farthest_that_a_host_atom_moved_A": 0.69, "with_the_guests": {"repeat's_area_A2": 100.9, "excess_volume_A3_per_A2": 0.19, "disturbed_atoms_per_nm2": 66.4, "thickness_of_their_layer_A": 9.8, "change_in_pairs_within_2.48_A_per_nm2": {"Si–Si": 8.9, "Si–Co": -16.8, "Co–Co": 0.0}, "shortest_distances_A": {"Si–Si": {"here": 2.29, "in_the_bulk": 2.66}, "Si–Co": {"here": 2.17, "in_the_bulk": 2.3}, "Co–Co": {"here": 2.53, "in_the_bulk": 3.76}}, "roomiest_hole's_distance_to_its_atoms_A": {"here": 2.3, "in_the_bulk": 2.3}}, "clean": {"repeat's_area_A2": 100.9, "excess_volume_A3_per_A2": 0.18, "disturbed_atoms_per_nm2": 66.4, "thickness_of_their_layer_A": 9.1, "change_in_pairs_within_2.48_A_per_nm2": {"Si–Si": 5.9, "Si–Co": -12.9, "Co–Co": 0.0}, "shortest_distances_A": {"Si–Si": {"here": 2.29, "in_the_bulk": 2.66}, "Si–Co": {"here": 2.17, "in_the_bulk": 2.3}, "Co–Co": {"here": 2.54, "in_the_bulk": 3.76}}, "roomiest_hole's_distance_to_its_atoms_A": {"here": 2.3, "in_the_bulk": 2.3}}}, "structure": {"repeat_in_the_plane_A": [[7.5173, 0.0, 0.0], [1.8793, 13.4211, 0.0]], "lower_crystal": {"fills_the_heights_below_A": 0.0, "vectors_A": [[-3.7586, 0.0, 0.0], [-1.8793, -13.4211, 0.0], [0.0, 5.2632, 0.7443]], "atoms_A": [["Co", 7.517, 10.79, -0.372], ["Si", 5.638, 12.105, -0.186], ["Si", 1.879, 14.737, 0.186]]}, "atoms_between_A": [["Si", 3.761, 1.313, 0.226], ["Si", 7.518, 1.314, 0.226], ["Co", 1.879, 2.672, 0.432], ["Co", 5.64, 2.67, 0.437], ["Si", 3.758, 3.996, 0.714], ["Si", 7.517, 4.003, 0.721], ["Si", 7.52, 6.582, 0.981], ["Si", 3.758, 6.586, 0.981], ["Co", 5.635, 7.905, 0.997], ["Co", 1.881, 7.905, 1.005], ["Si", 3.756, 9.222, 1.235], ["Si", 7.52, 9.218, 1.236], ["Si", 7.519, 11.761, 1.653], ["Si", 3.761, 11.761, 1.655], ["Co", 5.64, 13.069, 1.875], ["Co", 1.878, 13.069, 1.878], ["Si", 1.881, 0.996, 2.012], ["Si", 5.637, 1.002, 2.027], ["Si", 1.886, 3.733, 2.465], ["Si", 5.632, 3.737, 2.467], ["Si", 5.635, 6.506, 2.823], ["Si", 1.885, 6.506, 2.83], ["Co", 3.757, 5.157, 2.859], ["Co", 7.52, 5.159, 2.863], ["Si", 5.642, 9.049, 2.882], ["Si", 1.882, 9.043, 2.901], ["Co", 7.516, 10.185, 3.453], ["Co", 3.765, 10.177, 3.466], ["Si", 1.885, 11.566, 3.572], ["Si", 5.642, 11.573, 3.576], ["Si", 3.771, 0.692, 3.912], ["Si", 7.512, 0.691, 3.914], ["Co", 1.882, 1.994, 4.06], ["Co", 5.631, 2.02, 4.077], ["Si", 7.516, 3.276, 4.149], ["Si", 3.756, 3.295, 4.201], ["Si", 7.518, 6.72, 4.526], ["Si", 3.771, 6.682, 4.56], ["Co", 5.642, 7.987, 4.799], ["Co", 1.913, 7.97, 4.815], ["Si", 7.534, 11.376, 5.368], ["Si", 3.777, 11.383, 5.375], ["Co", 7.521, 4.87, 5.743], ["Si", 1.844, 3.464, 5.77], ["Si", 1.9, 0.563, 5.78], ["Co", 1.891, 12.583, 5.798], ["Si", 5.673, 0.544, 5.802], ["Si", 5.663, 3.547, 5.803], ["Co", 5.666, 12.602, 5.822], ["Co", 3.723, 4.866, 5.858], ["Si", 7.53, 8.977, 5.997], ["Si", 3.765, 8.972, 6.022], ["Si", 5.664, 6.142, 6.191], ["Si", 1.84, 6.138, 6.219], ["Si", 5.66, 10.587, 6.888], ["Si", 1.893, 10.582, 6.899], ["Co", 5.657, 8.426, 7.308], ["Co", 1.87, 8.382, 7.349], ["Si", 0.245, 0.688, 7.59], ["Si", 3.731, 0.662, 7.591], ["Si", 5.798, 2.214, 7.734], ["C", 2.703, 5.055, 7.809], ["Si", 4.372, 4.295, 7.901], ["Si", 7.47, 4.573, 7.978], ["Si", 2.084, 3.106, 8.019], ["Co", 1.946, 12.097, 8.464], ["Co", 5.684, 12.07, 8.466], ["Si", 5.681, 6.488, 8.573], ["Si", 1.853, 6.5, 8.662], ["Si", 3.79, 8.181, 8.781], ["Si", 7.513, 8.216, 8.788], ["Co", 7.631, 2.481, 9.036], ["Co", 3.963, 2.346, 9.051], ["Si", 1.922, 9.942, 9.283], ["Si", 5.68, 9.931, 9.284], ["Co", 5.749, 4.202, 9.572], ["Si", 7.579, 11.814, 9.682], ["Si", 3.815, 11.809, 9.695], ["Co", 3.807, 5.973, 9.709], ["Co", 7.518, 6.052, 9.779], ["Si", 0.102, 0.269, 10.099], ["Si", 3.857, 0.231, 10.11], ["Si", 1.999, 2.071, 10.416], ["Si", 5.77, 1.984, 10.466], ["Co", 3.802, 9.64, 10.539], ["Co", 7.566, 9.657, 10.55], ["Si", 3.774, 3.894, 10.835], ["Si", 7.691, 3.934, 10.85], ["Si", 1.928, 5.757, 11.154], ["Si", 5.685, 5.843, 11.225], ["Co", 1.971, -0.011, 11.364], ["Co", 7.62, 13.37, 11.39], ["Si", 3.811, 7.561, 11.49], ["Si", 7.568, 7.594, 11.541], ["Si", 1.934, 9.425, 11.89], ["Si", 5.686, 9.431, 11.891], ["Co", 5.727, 3.67, 12.042], ["Co", 1.97, 3.639, 12.112], ["Si", 3.836, 11.258, 12.238], ["Si", 7.594, 11.242, 12.255], ["Si", 5.722, 13.11, 12.669], ["Si", 1.98, 13.103, 12.674], ["Co", 1.942, 7.314, 12.813], ["Co", 5.675, 7.348, 12.85], ["Si", 5.723, 1.555, 13.039], ["Si", 1.969, 1.542, 13.053], ["Si", 7.586, 3.377, 13.403], ["Si", 3.858, 3.373, 13.403], ["Co", 1.965, 10.993, 13.562], ["Co", 5.71, 11.002, 13.566], ["Si", 5.707, 5.227, 13.768], ["Si", 1.95, 5.22, 13.781], ["Si", 7.577, 7.071, 14.141], ["Si", 3.808, 7.068, 14.154], ["Co", 7.593, 1.278, 14.337], ["Co", 3.857, 1.272, 14.341], ["Si", 1.958, 8.894, 14.513], ["Si", 5.711, 8.912, 14.535]], "upper_crystal": {"fills_the_heights_above_A": 14.704, "vectors_A": [[-3.7586, 0.0, 0.0], [1.8794, -13.4211, 0.0], [0.0, 3.6842, 0.7443]], "atoms_A": [["Co", 5.715, 9.953, 18.797], ["Si", 3.836, 10.216, 17.495], ["Si", 0.077, 10.742, 14.89]]}}, "notes_on_the_results": {"doubts": ["The guest moved by 0.8 Å from the potential's site, and may now be at another of this series.", "Atoms in the middle between the two boundaries lie up to 0.2 Å from the crystal's sites, so the junction is strained where it meets the perfect crystals, and a longer cell may give other values.", "The disturbed atoms spread over 10 Å, which leaves on average only 5 Å of undisturbed crystal between one boundary and the next, so thicker grains may give other values.", "In r²SCAN, PBEsol and LAK: a crystal's potential in the slab strays from its bulk's by over 0.15 eV somewhere, so the slab may be too short."]}, "run_times": ["relaxations of the guest in the boundary's holes, on the learned potential PET-MAD (236 atoms): 1,039 s on 32 vCPUs (AMD EPYC).", "r²SCAN relaxation of the boundary with its guest, in our DFT code (236 atoms): 498 s on 16 vCPUs (Intel Xeon 6975P-C).", "r²SCAN single points of the grains' perfect crystals, in our DFT code (3 atoms): 8 s on one H200.", "r²SCAN relaxation of the clean boundary, in our DFT code (234 atoms): 9 s on one H200.", "relaxations of the guest in the perfect crystal's holes, on the learned potential PET-MAD (145 atoms): 310 s on 32 vCPUs (AMD EPYC).", "r²SCAN relaxation of the guest in the perfect crystal, in our DFT code, 8 runs (145 atoms): 11 to 16 s each on one H100.", "r²SCAN single point of the perfect supercell, in our DFT code, 2 runs (144 atoms): 8 to 59 s each on one H200.", "r²SCAN single point of the guest in the perfect crystal, in our DFT code, 4 runs (145 atoms): 69 to 75 s each on one H100.", "PBEsol relaxation of the bulk, in our DFT code (3 atoms): 7 s on 16 vCPUs (AMD EPYC).", "PBEsol single point of the guest in the perfect crystal, in our DFT code (145 atoms): 41 s on one H100.", "PBEsol single point of the perfect supercell, in our DFT code (144 atoms): 26 s on one H200.", "RPBE relaxation of the bulk, in our DFT code (3 atoms): 10 s on 16 vCPUs (AMD EPYC).", "RPBE single point of the guest in the perfect crystal, in our DFT code (145 atoms): 44 s on one H100.", "RPBE single point of the perfect supercell, in our DFT code (144 atoms): 36 s on one H200.", "r²SCAN single point of the bicrystal with its guests, in our DFT code (236 atoms): 2,024 s on 32 vCPUs (Intel Xeon).", "r²SCAN single points of the grains' perfect crystals, in our DFT code (3 atoms): 17 s on one H100.", "PBEsol single point of the bicrystal with its guests, in our DFT code (236 atoms): 538 s on 32 vCPUs (AMD EPYC).", "PBEsol single points of the grains' perfect crystals, in our DFT code (3 atoms): 12 s on one H100.", "RPBE single point of the bicrystal with its guests, in our DFT code (236 atoms): 406 s on 32 vCPUs (Intel Xeon).", "RPBE single points of the grains' perfect crystals, in our DFT code (3 atoms): 12 s on one H100.", "r²SCAN single point of the bicrystal, in our DFT code (234 atoms): 55 s on one H100.", "PBEsol single point of the bicrystal, in our DFT code (234 atoms): 28 s on one H100.", "RPBE single point of the bicrystal, in our DFT code (234 atoms): 45 s on one H100.", "r²SCAN transmission in our DFT code, 2 runs (357 to 358 atoms): 183 to 184 s each on one H100.", "PBEsol transmission in our DFT code, 2 runs (357 to 358 atoms): 169 to 174 s each on one H100.", "LAK transmission in our DFT code, 2 runs (357 to 358 atoms): 196 to 200 s each on one H100.", "r²SCAN relaxation of the boundary with its guests taken out again, in our DFT code (234 atoms): 226 s on 16 vCPUs (Intel Xeon 6975P-C)."]}